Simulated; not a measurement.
{"capacitor": "A film of polar (Pca2₁) Hf₀.₅Zr₀.₅O₂ (001), 8 cation planes thick, at the polar bulk's lattice, between Mo(110) electrodes, with Zr in place of all the outermost cations at the top face", "model": "It's a periodic stack at 0 K, which starts as one domain with abrupt, coherent interfaces, though the search may move their outermost anions. One slab of the electrode joins the film's top to the next image's bottom, which shorts the capacitor. The cell's area is 79.2 Å², each plane has 6 of the film's cations, and the electrodes are strained onto it. The alloy is one ordered arrangement, with the same composition in every layer, so its gap can differ from a random alloy's. Unless a change is named, the film starts stoichiometric, with each face ending in half of a plane of O, one for each outermost cation. Polarisation is counted from the cubic fluorite's, with every O kept between its two planes of cations.", "method": "Plane-wave PAW DFT in VASP 6.6.1 at 520 eV, with 2 irreducible k-points, Gaussian smearing of 0.15 eV and no spin. For each face the learned potential PET-MAD proposed structures, from a basin-hopping search of the registry and the outermost atoms' places, at one orientation of the electrode. Where it found several low ones, they were ranked by three DFT steps each, in a film of 6 cation planes whose middle was held as in the bulk. The whole stack's atoms and its third cell vector were then relaxed in r²SCAN+rVV10, with PET-MAD proposing the steps. Every other method is a single point on that structure. A barrier is the distance from the Fermi level to the film's band edge, extrapolated to its outermost cations along the straight line of the electrostatic potential at its middle's atoms, whose slope is the field. In a polar (001) fluorite that line is fitted with a tail from each face, which falls to 31% a plane, so its field is the one that the middle would have without the faces' distortions. r²SCAN+rVV10's edges are those of a crystal that repeats the film's middle, on a Γ-centred mesh and without spin–orbit coupling. Each other method's edges are those, moved by its difference from r²SCAN+rVV10 in the bulk. r²SCAN+rVV10, PBEsol, LDA and RPBE, whose gaps are too small, are each self-consistent in the whole stack, as is TASK, whose gap is wider. The values with HSE06's edges keep r²SCAN+rVV10's potential and Fermi level in the stack. The polarisation is the Berry phase of the crystal that repeats the middle, and the displacement field adds the electrons' response to the film's field, by PBEsol's optical permittivity. A layer's offset is null where it lacks a fifth or more of the bulk's anions. A contact is a pair within 1.2 times the sum of its covalent radii, and isn't a bond where anions lie between two metals.", "known_errors": "These ideal interfaces miss our marks against measured ones, which are rough, oxidised and full of defects. Our 52 barriers with HSE06's edges are a mean of 0.6 eV (28%) off, counting three that we couldn't calculate as wholly wrong, and their changes between electrodes 0.47 eV (94%), with 71% of signs right. In GaN the Fermi level always came out too near the valence band, by up to 1.2 eV. In our own tests, HSE06 in the whole stack differed from its edges alone by a mean of 0.15 eV, and by up to 0.7 (25%). An electrode twice as thick moved two stacks' barriers by up to 0.07 eV (3%), and Quantum ESPRESSO matched VASP's PBEsol barriers to a mean of 0.01 eV (under 1%). The barriers' changes on switching also miss our mark. Eight are a mean of 0.7 eV (130%) from measured ones, which is worse than guessing no change. SrRuO₃'s screening length on BaTiO₃ is 2.1 and 3.4 times two measured ones. An electrode twice as thick moved two stacks' changes by 0.05 eV (14 and 10%). The four built-in voltages that we checked against measurements were a mean of 1.3 V (about 190%) off, and two had the wrong sign. These energies have no measured values to be checked against. Faces of nearly the same energy can have very different barriers, and the search can miss a lower one. Between HfO₂, Hf₀.₅Zr₀.₅O₂ and ZrO₂ on one electrode, beyond the usual shift between those films, 30% of the barriers differed by over 0.25 eV (14% of their mean), and the worst by 2.5 eV, which can reverse the change on switching. So such a difference may come from the face that was found, and not from the film or electrode.", "numerical_checks": {"polarised_upwards": "The relaxation took 5 DFT points, and left a largest force of 0.019 eV/Å. With the faces' tails fitted, r²SCAN+rVV10's voltage across the film, as the top's barrier less the bottom's, is 0.50 V, where a plain line gives 0.30. A single point with spin ended with no moment over 0.05 µB. A finer k-mesh moves PBEsol's barriers by up to 0.023 eV (0.6% of its gap), and the voltage across the film from 0.508 to 0.516 V (by 1%).", "polarised_downwards": "The relaxation took 6 DFT points, and left a largest force of 0.021 eV/Å. With the faces' tails fitted, r²SCAN+rVV10's voltage across the film, as the top's barrier less the bottom's, is 0.31 V, where a plain line gives 0.44. A single point with spin ended with no moment over 0.05 µB. A finer k-mesh moves PBEsol's barriers by up to 0.020 eV (0.5% of its gap), and the voltage across the film from 0.282 to 0.262 V (by 7%)."}, "the_film's_bulk": {"lattice": "stress-free", "atoms_in_its_cell": 12, "that_cell's_r²SCAN+rVV10_edges_A": [5.245, 5.035, 5.057], "angles_deg": [90.0, 90.0, 90.0], "gaps_eV": {"r²SCAN+rVV10": 4.59, "PBEsol": 4.03, "LDA": 3.97, "RPBE": 4.14, "TASK": 5.33, "HSE06": 5.75}, "the_polar_phase's_r²SCAN+rVV10_polarisation_across_the_film_uC_per_cm2": 54.7, "its_PBEsol_optical_permittivity": 5.22}, "the_electrodes": {"crystal": "bcc Mo", "face": "Mo(110)", "r²SCAN+rVV10_bulk_a_b_c_A": [3.14, 3.14, 3.14], "principal_strains_to_fit_the_film_percent": [2.6, 0.7], "atomic_planes": 5, "atoms_in_its_first_plane": {"Mo": 11}}, "on_switching": {"about": "Each polarity has its own lowest interfaces, so these include any change in their bonding or registry, which a real electrode may not follow. The effective screening length is ε₀ times the barrier's change over the displacement field's, and is negative where that bonding outweighs the imperfect screening.", "the_bottom_electrode": {"electron_barrier_with_the_polarisation_pointing_away_less_towards_it_eV": {"r²SCAN+rVV10": 0.17, "PBEsol": 0.13, "LDA": 0.14, "RPBE": 0.13, "TASK": 0.17, "the_methods_agree_in_sign": "yes", "PBEsol_on_a_finer_k-mesh": 0.13}, "r²SCAN+rVV10_effective_screening_length_A": 0.013}, "the_top_electrode": {"electron_barrier_with_the_polarisation_pointing_away_less_towards_it_eV": {"r²SCAN+rVV10": -0.36, "PBEsol": -0.36, "LDA": -0.35, "RPBE": -0.37, "TASK": -0.41, "the_methods_agree_in_sign": "yes", "PBEsol_on_a_finer_k-mesh": -0.38}, "r²SCAN+rVV10_effective_screening_length_A": -0.029}, "built-in_voltage_as_the_top's_electron_barrier_less_the_bottom's_interpolated_to_no_displacement_field_V": {"r²SCAN+rVV10": 0.4, "PBEsol": 0.39, "LDA": 0.38, "RPBE": 0.39, "TASK": 0.43, "the_methods_agree_in_sign": "yes"}, "mean_of_the_two_electron_barriers_upwards_less_downwards_eV": {"r²SCAN+rVV10": 0.26, "PBEsol": 0.25, "LDA": 0.24, "RPBE": 0.25, "TASK": 0.29, "the_methods_agree_in_sign": "yes"}, "energy_polarised_upwards_less_downwards_J_per_m2": {"r²SCAN+rVV10": -0.05, "PBEsol": -0.03, "LDA": -0.02, "RPBE": -0.06, "the_methods_agree_in_sign": "too close to tell", "PBEsol_on_a_finer_k-mesh": -0.02}, "r²SCAN+rVV10_voltage_on_the_top_electrode_that_would_make_both_equally_stable_to_first_order_V": 0.04}, "what_the_change_does": {"about": "These are against the same capacitor with no change. The changed face was searched afresh, so they include any change in its reconstruction or registry, which can outweigh a small change's own effect.", "without_the_change": "It stays polar, with 98% of the bulk's polarisation across its middle.", "polarised_upwards": {"outcome": "It stays polar, with 108% of the bulk's polarisation across its middle.", "shift_of_the_top's_electron_barrier_eV": {"r²SCAN+rVV10": 0.68, "PBEsol": 0.65, "LDA": 0.65, "RPBE": 0.66, "TASK": 0.74, "the_methods_agree_in_sign": "yes"}}, "polarised_downwards": {"outcome": "It stays polar, with 94% of the bulk's polarisation across its middle.", "shift_of_the_top's_electron_barrier_eV": {"r²SCAN+rVV10": 0.24, "PBEsol": 0.22, "LDA": 0.22, "RPBE": 0.23, "TASK": 0.25, "the_methods_agree_in_sign": "yes"}}}, "polarised_upwards": {"outcome": "It stays polar, with 108% of the bulk's polarisation across its middle.", "between_the_outermost_cation_planes_A": 17.59, "barriers_at_the_bottom_and_top_eV": {"HSE06's edges on r²SCAN+rVV10's line-up": {"for_electrons": [2.09, 2.59], "for_holes": [3.69, 3.19]}, "r²SCAN+rVV10": {"for_electrons": [1.67, 2.17], "for_holes": [2.95, 2.45]}, "PBEsol": {"for_electrons": [1.4, 1.91], "for_holes": [2.65, 2.14]}, "LDA": {"for_electrons": [1.35, 1.85], "for_holes": [2.65, 2.15]}, "RPBE": {"for_electrons": [1.47, 1.99], "for_holes": [2.7, 2.18]}, "TASK": {"for_electrons": [1.98, 2.54], "for_holes": [3.37, 2.81]}, "PBEsol_on_a_finer_k-mesh": {"for_electrons": [1.42, 1.93], "for_holes": [2.64, 2.12]}}, "upward_field_in_the_film_MV_per_cm": {"r²SCAN+rVV10": 2.9, "PBEsol": 2.9, "LDA": 2.8, "RPBE": 2.9, "TASK": 3.2}, "r²SCAN+rVV10_in_the_middle": {"upward_polarisation_of_its_structure_at_no_field_uC_per_cm2": 59.3, "upward_displacement_field_uC_per_cm2": 60.6, "strain_across_the_film_percent": -0.3}, "r²SCAN+rVV10_cation_planes_from_the_bottom": {"height_A": [0.0, 2.5, 5.04, 7.56, 10.09, 12.6, 15.12, 17.59], "cations'_offset_above_their_layer's_anions_A": [null, 0.3, 0.31, 0.31, 0.32, 0.32, 0.33, null], "that_offset_in_the_bulk_A": [0.29, 0.29, 0.29, 0.29, 0.29, 0.29, 0.29, 0.29], "states_at_the_Fermi_level_per_eV_and_cation": [0.078, 0.0041, 0.00021, 1.8e-05, 4e-05, 0.00054, 0.0067, 0.14], "cations'_mean_Bader_charge_e": [2.46, 2.67, 2.67, 2.67, 2.67, 2.67, 2.67, 2.31]}, "r²SCAN+rVV10_interfaces": {"bottom": {"outermost_cations_to_the_electrode's_first_plane_A": 2.81, "that_plane's_buckling_A": 0.27, "outermost_non-metals'_heights_beyond_those_cations_A": {"O": [1.16, 1.2, 1.24, 1.37, 1.37, 1.49]}, "contacts_from_the_film_to_the_electrode": [{"pair": "O–Mo", "per_nm2": 18.9, "shortest_and_mean_A": [2.06, 2.18]}, {"pair": "Hf–Mo", "per_nm2": 12.6, "shortest_and_mean_A": [2.95, 3.43]}, {"pair": "Zr–Mo", "per_nm2": 13.9, "shortest_and_mean_A": [2.95, 3.43]}], "Bader_charge_of_the_electrode's_nearer_half_e_per_nm2": 3.18, "outermost_non-metals'_mean_Bader_charges_e": {"O": -1.24}, "search": "PET-MAD relaxed 192 structures, and DFT tried 4. In J/m² over the chosen one they had 0.00, 0.04, 0.14, 0.15 in r²SCAN+rVV10, roughly, and 0.00, 0.05, 0.10, 0.11 on PET-MAD."}, "top": {"outermost_cations_to_the_electrode's_first_plane_A": 2.57, "that_plane's_buckling_A": 0.4, "outermost_non-metals'_heights_beyond_those_cations_A": {"O": [0.23, 0.3, 0.32, 0.39, 0.56, 0.94]}, "contacts_from_the_film_to_the_electrode": [{"pair": "O–Mo", "per_nm2": 8.8, "shortest_and_mean_A": [2.1, 2.14]}, {"pair": "Zr–Mo", "per_nm2": 30.3, "shortest_and_mean_A": [2.81, 3.3]}], "Bader_charge_of_the_electrode's_nearer_half_e_per_nm2": -0.28, "outermost_non-metals'_mean_Bader_charges_e": {"O": -1.27}, "search": "PET-MAD relaxed 192 structures, and DFT tried 4. In J/m² over the chosen one they had 0.15, 0.08, 0.26, 0.00 in r²SCAN+rVV10, roughly, and -0.15, -0.08, -0.06, 0.00 on PET-MAD."}}, "r²SCAN+rVV10_structure": {"formula": "O96Hf21Zr27Mo55", "cell_A": [[5.245, 0.0, 0.0], [0.005, 15.105, 0.0], [1.145, -2.377, 31.646]], "only_these_atoms_are_printed": "those from 0.7 Å inside the outermost cations' planes to 3.7 Å outside", "atoms_x_y_z_A": "Mo 3.40 13.16 -2.96; Mo 0.67 14.69 -2.94; Mo 2.10 6.35 -2.91; Mo 3.88 10.60 -2.86; Mo 4.92 5.03 -2.85; Mo 2.44 3.52 -2.75; Mo 0.97 11.88 -2.74; Mo 1.53 9.32 -2.74; Mo 2.99 0.80 -2.71; Mo 5.20 2.13 -2.70; Mo 4.37 7.67 -2.69; O 1.34 4.98 -1.49; O 4.15 3.71 -1.37; O 3.39 9.18 -1.37; O 0.72 13.46 -1.24; O 3.32 14.31 -1.20; O 0.65 8.34 -1.16; Hf 5.07 14.98 -0.05; Zr 2.45 7.65 -0.03; Zr 2.43 12.71 -0.02; Hf 5.08 10.00 -0.01; Zr 2.58 2.54 0.03; Hf 5.13 5.00 0.09; O 0.79 1.59 0.59; O 3.41 5.98 0.66; O 3.41 11.02 0.67; Zr 0.12 2.60 17.53; Zr 2.87 5.00 17.54; Zr 2.78 10.12 17.59; Zr 0.24 7.54 17.61; Zr 0.10 12.68 17.61; Zr 2.76 14.93 17.66; O 4.95 5.57 17.82; O 2.03 12.01 17.89; O 2.22 6.86 17.91; O 4.66 10.82 17.98; O 3.89 1.38 18.15; O 1.28 1.19 18.53; Mo 0.02 5.30 19.91; Mo 1.86 12.30 20.02; Mo 2.55 6.94 20.02; Mo 4.60 10.86 20.09; Mo 1.21 14.96 20.18; Mo 4.17 13.66 20.21; Mo 0.97 2.61 20.21; Mo 3.75 1.31 20.25; Mo 3.16 4.04 20.28; Mo 4.90 8.17 20.30; Mo 2.17 9.51 20.31"}}, "polarised_downwards": {"outcome": "It stays polar, with 94% of the bulk's polarisation across its middle.", "between_the_outermost_cation_planes_A": 17.66, "barriers_at_the_bottom_and_top_eV": {"HSE06's edges on r²SCAN+rVV10's line-up": {"for_electrons": [1.92, 2.23], "for_holes": [3.84, 3.53]}, "r²SCAN+rVV10": {"for_electrons": [1.5, 1.81], "for_holes": [3.1, 2.8]}, "PBEsol": {"for_electrons": [1.27, 1.55], "for_holes": [2.77, 2.49]}, "LDA": {"for_electrons": [1.21, 1.5], "for_holes": [2.77, 2.49]}, "RPBE": {"for_electrons": [1.34, 1.62], "for_holes": [2.82, 2.53]}, "TASK": {"for_electrons": [1.81, 2.13], "for_holes": [3.53, 3.2]}, "PBEsol_on_a_finer_k-mesh": {"for_electrons": [1.29, 1.55], "for_holes": [2.75, 2.49]}}, "upward_field_in_the_film_MV_per_cm": {"r²SCAN+rVV10": 1.7, "PBEsol": 1.6, "LDA": 1.6, "RPBE": 1.6, "TASK": 1.8}, "r²SCAN+rVV10_in_the_middle": {"upward_polarisation_of_its_structure_at_no_field_uC_per_cm2": -51.6, "upward_displacement_field_uC_per_cm2": -50.8, "strain_across_the_film_percent": 0.0}, "r²SCAN+rVV10_cation_planes_from_the_bottom": {"height_A": [0.0, 2.49, 5.01, 7.54, 10.07, 12.6, 15.14, 17.66], "cations'_offset_above_their_layer's_anions_A": [null, -0.27, -0.28, -0.28, -0.28, -0.27, -0.26, null], "that_offset_in_the_bulk_A": [-0.29, -0.29, -0.29, -0.29, -0.29, -0.29, -0.29, -0.29], "states_at_the_Fermi_level_per_eV_and_cation": [0.14, 0.0071, 0.00058, 4.6e-05, 2.2e-05, 0.00025, 0.0057, 0.076], "cations'_mean_Bader_charge_e": [2.27, 2.66, 2.67, 2.67, 2.67, 2.67, 2.67, 2.46]}, "r²SCAN+rVV10_interfaces": {"bottom": {"outermost_cations_to_the_electrode's_first_plane_A": 2.58, "that_plane's_buckling_A": 0.3, "outermost_non-metals'_heights_beyond_those_cations_A": {"O": [0.28, 0.37, 0.49, 0.85, 0.86, 1.11]}, "contacts_from_the_film_to_the_electrode": [{"pair": "O–Mo", "per_nm2": 11.4, "shortest_and_mean_A": [2.1, 2.17]}, {"pair": "Hf–Mo", "per_nm2": 13.9, "shortest_and_mean_A": [2.79, 3.28]}, {"pair": "Zr–Mo", "per_nm2": 13.9, "shortest_and_mean_A": [2.81, 3.19]}], "the_film_is_reconstructed_here": "Its atoms under the outermost cations lie up to 0.9 Å from the bulk's sites.", "Bader_charge_of_the_electrode's_nearer_half_e_per_nm2": 0.41, "outermost_non-metals'_mean_Bader_charges_e": {"O": -1.26}, "search": "PET-MAD relaxed 192 structures, and DFT tried 4. In J/m² over the chosen one they had 0.17, 0.00, 0.04, 0.03 in r²SCAN+rVV10, roughly, and -0.03, 0.00, 0.01, 0.01 on PET-MAD."}, "top": {"outermost_cations_to_the_electrode's_first_plane_A": 2.77, "that_plane's_buckling_A": 0.3, "outermost_non-metals'_heights_beyond_those_cations_A": {"O": [1.13, 1.17, 1.2, 1.28, 1.34, 1.37]}, "contacts_from_the_film_to_the_electrode": [{"pair": "O–Mo", "per_nm2": 17.7, "shortest_and_mean_A": [2.06, 2.16]}, {"pair": "Zr–Mo", "per_nm2": 27.8, "shortest_and_mean_A": [2.99, 3.41]}], "Bader_charge_of_the_electrode's_nearer_half_e_per_nm2": 2.83, "outermost_non-metals'_mean_Bader_charges_e": {"O": -1.25}, "search": "PET-MAD relaxed 192 structures, and DFT tried 4. In J/m² over the chosen one they had 0.01, 0.00, 0.12, 0.18 in r²SCAN+rVV10, roughly, and -0.03, 0.00, 0.07, 0.12 on PET-MAD."}}, "r²SCAN+rVV10_structure": {"formula": "O96Zr27Hf21Mo55", "cell_A": [[5.245, 0.0, 0.0], [0.005, 15.105, 0.0], [-1.159, 3.797, 31.683]], "only_these_atoms_are_printed": "those from 0.7 Å inside the outermost cations' planes to 3.7 Å outside", "atoms_x_y_z_A": "Mo 2.81 0.60 -2.72; Mo 5.22 2.01 -2.71; Mo 0.89 11.57 -2.61; Mo 1.24 8.82 -2.61; Mo 1.57 6.12 -2.59; Mo 3.82 10.20 -2.58; Mo 3.95 7.45 -2.57; Mo 2.21 3.34 -2.57; Mo 4.56 4.83 -2.49; Mo 0.51 14.30 -2.46; Mo 3.21 12.86 -2.42; O 4.11 1.09 -1.11; O 3.60 3.66 -0.86; O 3.80 8.80 -0.85; O 1.16 8.95 -0.49; O 0.66 14.31 -0.37; O 3.22 13.18 -0.28; Zr 2.50 10.33 -0.11; Zr 2.48 5.20 -0.10; Hf 5.19 7.46 -0.08; Hf 5.13 12.49 -0.01; Zr 2.55 15.07 0.05; Hf 5.04 2.54 0.24; O 1.85 4.05 16.96; Zr 0.10 10.19 17.62; Zr 0.22 0.05 17.63; Zr 2.72 12.51 17.63; Zr 2.79 7.51 17.67; Zr 2.84 2.35 17.68; Zr 0.20 5.08 17.69; O 4.37 11.81 18.78; O 2.01 0.70 18.82; O 4.57 1.55 18.86; O 1.64 11.02 18.93; O 1.95 5.86 18.99; O 4.53 6.95 19.02; Mo 0.16 12.86 20.30; Mo 2.31 14.22 20.33; Mo 1.07 7.31 20.34; Mo 3.22 11.09 20.38; Mo 4.43 3.06 20.39; Mo 3.77 5.64 20.41; Mo 3.71 8.51 20.43; Mo 1.49 4.35 20.47; Mo 0.87 9.82 20.49; Mo 4.74 0.29 20.56; Mo 1.98 1.79 20.61"}}, "run_times": ["r²SCAN+rVV10 relaxation of the film's bulk crystal in VASP (12 atoms): 974 s on 32 vCPUs (AMD EPYC).", "r²SCAN+rVV10, PBEsol, LDA, RPBE, TASK band edges of the film's bulk crystal in VASP (12 atoms): 110 s on 32 vCPUs (AMD EPYC).", "HSE06 band edges of the film's bulk crystal in VASP (12 atoms): 2,856 s on 32 vCPUs (AMD EPYC).", "r²SCAN+rVV10 Berry phases and PBEsol optical permittivity of the film's bulk crystal in VASP (12 atoms): 1,084 s on 32 vCPUs (AMD EPYC).", "r²SCAN+rVV10 relaxation of an electrode's bulk crystal in VASP (2 atoms): 164 s on 16 vCPUs (AMD EPYC).", "search for an interface's structure with the learned potential PET-MAD, 4 runs (127 atoms): 654 to 1,125 s each on 32 vCPUs (AMD EPYC).", "first relaxation of a capacitor with the learned potential PET-MAD, 18 runs (163 to 199 atoms): 12 to 53 s each on 8 vCPUs (AMD EPYC, Intel Xeon).", "r²SCAN+rVV10 relaxation of a capacitor in VASP, with steps from PET-MAD, 18 runs (163 to 199 atoms): 1,521 to 5,478 s each on 32 vCPUs (AMD EPYC, Intel Xeon).", "r²SCAN+rVV10 single point of a capacitor in VASP, with Bader charges by critic2, 3 runs (199 atoms): 1,291 to 2,092 s each on 32 vCPUs (AMD EPYC, Intel Xeon).", "PBEsol, LDA, RPBE single points of a capacitor in VASP, 3 runs (199 atoms): 1,434 to 2,089 s each on 32 vCPUs (AMD EPYC, Intel Xeon).", "PBEsol single point of a capacitor in VASP, 3 runs (199 atoms): 973 to 1,332 s each on 32 vCPUs (AMD EPYC, Intel Xeon).", "r²SCAN+rVV10 single point of a capacitor with spin in VASP, 3 runs (199 atoms): 2,734 to 4,545 s each on 32 vCPUs (AMD EPYC).", "TASK single point of a capacitor in VASP, 3 runs (199 atoms): 1,055 to 3,344 s each on 32 vCPUs (AMD EPYC, Intel Xeon).", "r²SCAN+rVV10 band edges and Berry phase of a crystal that repeats the film's middle in VASP, 3 runs (12 atoms): 83 to 103 s each on 32 vCPUs (AMD EPYC, Intel Xeon)."]}